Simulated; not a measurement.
{"formula": "Na3Sn2ClF6", "space_group": "R-3c", "property": "relaxed structure and ground state", "method": {"name": "BEEF-vdW", "program": "VASP 6.6.1", "in_general": "The crystal is relaxed with density functional theory in VASP, a plane-wave PAW code, using BEEF-vdW, a nonlocal van der Waals functional that was trained on molecules, solids and surfaces, with spin. DFT starts from a learned potential's guess (PET-MAD or PET-OMat) where that lies near the starting structure, and from the starting structure too where the guess goes far. A few collinear magnetic orders are tried wherever a moment survives, and the relaxation keeps the starting symmetry unless such an order lowers it. All this is at 0 K, for perfectly ordered crystals, without zero-point energy, spin–orbit coupling or a Hubbard U. VASP gives the energies, forces and stresses, and our own optimiser moves the atoms and the cell, with the stress corrected for the finite cutoff."}, "structure": {"cell": {"a": 5.884, "c": 45.359}, "sites": [["Na", "6b", 0, 0, 0], ["Na", "12c", 0, 0, 0.1852], ["Sn", "12c", 0, 0, 0.1101], ["Cl", "6a", 0, 0, 0.25], ["F", "36f", 0.041, 0.4129, 0.3072]], "relaxed_in": "BEEF-vdW", "starting_structure": "a calculated one from the Materials Cloud three-dimensional crystals database, as copied in the data set Massive Atomic Diversity", "before_relaxation": {"space_group": "R-3c", "cell": {"a": 5.726, "c": 43.025}, "sites": [["Na", "6b", 0, 0, 0], ["Na", "12c", 0, 0, 0.1845], ["Sn", "12c", 0, 0, 0.1072], ["Cl", "6a", 0, 0, 0.25], ["F", "36f", 0.0418, 0.4178, 0.3062]]}}, "values": {"volume_Å3_per_atom": 18.89, "density_g_per_cm3": 3.34, "formation_energy_eV_per_atom": -2.525, "band_gap_eV": 3.54, "least_direct_gap_eV": 3.72, "magnetic_order": "none"}, "notes_on_the_results": {"notes": ["Relaxed Na₃Sn₂ClF₆: space group R-3c, 24 atoms in the primitive cell, 18.89 Å³ per atom, 3.34 g/cm³", "Neighbours: Na1 has 6 F at 2.33 Å [NaF₆ octahedron, angles 84 to 96°]. Na2 has 6 F (3 at 2.34 and 3 at 2.59 Å) and 1 Cl at 2.94 Å. Sn has 3 F at 2.13 Å [SnF₃ trigonal pyramid]. Cl has 2 Na at 2.94 Å (180° apart). F has 1 Sn at 2.13 Å and 3 Na (1 at 2.33, 1 at 2.34 and 1 at 2.59 Å). The shortest Na–Sn distance is 3.41 Å and Na–Na 3.50 Å.", "Formation energy: −2.525 eV per atom, from bcc Na (space group Im-3m), grey Sn (space group Fd-3m), Cl₂ molecules and F₂ molecules.", "Magnetism: no moments survive from a start with parallel spins.", "Band gap (BEEF-vdW): 3.54 eV, indirect, from the zone-boundary point k = (0, 0.5, 1) to a point near k = (0.33, 0.33, 0). The least direct gap is 3.72 eV, at a point near k = (0.21, 0.39, 1). Here k is in the reciprocal axes of the conventional cell."]}, "run_times": {"this_calculation": ["The learned potential PET-MAD, first guess at the structure, which DFT may not use (24 atoms): 10 s on 4 vCPUs (Intel Xeon).", "VASP, BEEF-vdW single point, 2 runs (24 atoms): 71 s (16 k-points, spin-polarised, light settings) and 2.2 min (50 k-points) on 32 vCPUs.", "The learned potential PET-OMat, finite-difference Hessian to precondition DFT's relaxation (24 atoms): 10 s on 4 vCPUs (Intel Xeon).", "VASP, BEEF-vdW relaxation (24 atoms, 16 k-points, 5 steps): 2.6 min on 32 vCPUs (Intel Xeon).", "VASP, BEEF-vdW single point with band energies (24 atoms, 25 k-points, bands at 132 k-points): 12 min on 32 vCPUs (AMD EPYC).", "Together these used 9.6 vCPU-hours."]}}